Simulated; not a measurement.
{"formula": "Cr2PaTiO8", "space_group": "I-4m2", "property": "electric field gradients and quadrupole couplings", "method": {"name": "r²SCAN+U (U = 1 eV on Cr and 1.4 eV on Ti)", "program": "dft", "known_error": "In our tests on 74 crystals, none a known magnet or with a U, 83 quadrupole couplings lay typically 10% from the measured ones, but small ones can be far off, and in four salts with nearly degenerate d orbitals Fe's Mössbauer splittings were mostly 1.6 to 3 times too large."}, "notes": ["The gradients are for atoms at rest. Vzz is the tensor's principal value of largest size. A coupling is the size of eQVzz/h, for the isotope's tabulated quadrupole moment Q (Stone, IAEA, INDC(NDS)-0833, 2021). A site's number counts its element's sites in the structure's order.", "Spin–orbit coupling is left out, which can move the gradients at and beside Pa. In our tests it moved some heavy elements' by next to nothing, and Bi's in Bi₂Se₃ by over half.", "The gradients are those of the magnetic state, whose order, uneven filling of the orbitals or slight distortion can give a site a gradient or an asymmetry that the structure's symmetry forbids. Where it makes a site's atoms differ, the largest is given. An NQR line leaves out the hyperfine field of that order, which would split it.", "The remaining notes are on the crystal's structure and ground state.", "Few compounds of Pa have been made, so a missing competing phase is likelier than usual.", "In our tests on oxides, the gap in r²SCAN with a U missed measured ones by 0.5 eV on average, and was about as often too wide as too narrow.", "r²SCAN+U can choose the wrong magnetic order, or give one to a crystal that really has none."], "caution": "Some of these results are doubtful; see the notes after them.", "structure": {"cell": {"a": 6.65, "c": 6.493}, "sites": [["Cr", "2a", 0, 0, 0], ["Cr", "2c", 0, 0.5, 0.25], ["Pa", "2b", 0, 0, 0.5], ["Ti", "2d", 0, 0.5, 0.75], ["O", "8i", 0.1955, 0, 0.1834], ["O", "8i", 0.3227, 0, 0.5314]], "relaxed_in": "r²SCAN+U (U = 1 eV on Cr and 1.4 eV on Ti)", "starting_structure": "a calculated one from the Alexandria database"}, "values": {"sites": {"Cr1": {"Vzz_1e21_V_per_m2": -5.37, "asymmetry": 0.0, "isotope": "53Cr", "quadrupole_coupling_size_MHz": 19.5, "highest_NQR_line_MHz": 9.73}, "Cr2": {"Vzz_1e21_V_per_m2": -3.52, "asymmetry": 0.0, "isotope": "53Cr", "quadrupole_coupling_size_MHz": 12.8, "highest_NQR_line_MHz": 6.38}, "Pa": {"Vzz_1e21_V_per_m2": null}, "Ti": {"Vzz_1e21_V_per_m2": 0.38, "asymmetry": 0.0, "Vzz_axis": "along c", "isotope": "49Ti", "quadrupole_coupling_size_MHz": 2.24, "highest_NQR_line_MHz": 0.48}, "O1": {"Vzz_1e21_V_per_m2": 4.92, "asymmetry": 0.23, "isotope": "17O", "quadrupole_coupling_size_MHz": 3.05, "highest_NQR_line_MHz": 0.904}, "O2": {"Vzz_1e21_V_per_m2": -3.04, "asymmetry": 0.88, "isotope": "17O", "quadrupole_coupling_size_MHz": 1.88, "highest_NQR_line_MHz": 0.507}}}, "ground_state": {"method": "r²SCAN+U", "program": "dft", "energy_above_hull_meV_per_atom": 267, "magnetic_order": "ferromagnetic"}, "notes_on_the_results": {"notes": ["In 10²¹ V/m², Vzz comes out as +57.6 (asymmetry 0.00) at Pa. That isn't given as a value, since the f shell may be partly filled, and this calculation can't be relied on for which of its orbitals are filled.", "Where the asymmetry is near 1, Vzz's sign and axis say little.", "The remaining notes are on the crystal's structure and ground state.", "The gap depends on the magnetic order: on the k-points of the final runs in r²SCAN+U, an order with opposed spins at +6.0 meV per Cr has a gap about 0.3 eV wider than the given order's.", "The electrons with a U may settle in several states, and this is the lowest that a search found in this cell."]}, "run_times": {"this_property": ["r²SCAN+U single point with electric field gradients (12 atoms, 256 k-points, spin-polarised): 88 s on 4 vCPUs (Intel Xeon)."]}}